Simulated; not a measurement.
{"formula": "TmAgSe2", "space_group": "P2_12_12_1", "property": "electric field gradients and quadrupole couplings", "method": {"name": "r²SCAN", "program": "our DFT code", "known_error": "In our tests on 74 crystals, 83 quadrupole couplings of various elements lay typically 10% from the measured ones, and within 25% four times in five, though small ones can be far off."}, "notes": ["The gradients are for atoms at rest. Vzz is the tensor's principal value of largest size. A site's number counts its element's sites in the structure's order.", "The remaining notes are on the crystal's structure and ground state.", "Tm is calculated as trivalent, with its 4f electrons held in the core, so their moment and levels are left out. Its PAW file is pslibrary's, regenerated with an added f projector that was set by agreement with VASP.", "Tm's empty 4f level may really lie below the conduction band, and narrow the gap.", "r²SCAN puts Cu's and Ag's filled d levels too high, so such a compound's gap is typically 0.6 to 1.1 eV too narrow, and can close."], "caution": "Some of these results are doubtful; see the notes after them.", "values": {"sites": {"Ag": {"Vzz_1e21_V_per_m2": 6.66, "asymmetry": 0.19, "Vzz_axis": "at 66° to its shortest bond (to Se)"}, "Tm": {"Vzz_1e21_V_per_m2": null}, "Se1": {"Vzz_1e21_V_per_m2": 8.93, "asymmetry": 0.53}, "Se2": {"Vzz_1e21_V_per_m2": -6.73, "asymmetry": 0.11}}}, "structure": {"cell": {"a": 4.169, "b": 6.803, "c": 13.614}, "sites": [["Ag", "4a", 0.0122, 0.208, 0.3761], ["Tm", "4a", 0.2275, 0.7098, 0.3715], ["Se", "4a", 0.2271, 0.585, 0.7258], ["Se", "4a", 0.2324, 0.9846, 0.5276]], "relaxed_in": "r²SCAN", "starting_structure": "a calculated one from the Materials Project"}, "ground_state": {"method": "r²SCAN", "program": "our DFT code", "energy_above_hull_meV_per_atom": 5, "magnetic_order_without_4f_moments": "none"}, "notes_on_the_results": {"notes": ["In 10²¹ V/m², Vzz comes out as −2.18 (asymmetry 0.98) at Tm. That isn't given as a value, since the 4f electrons are frozen as a round shell, which leaves out their own gradient.", "By Löwdin's projections, Ag's d orbitals hold 9.90 electrons, and dxy + dx²−y² − (dxz + dyz)/2 − dz² is −0.02, with z along the axis of Vzz. These counts move charge from anions to cations, so they compare only between sites with like neighbours, and to about 0.03 electron. A positive imbalance makes Vzz more positive, but uneven p orbitals, which aren't counted, often outweigh it.", "Where the asymmetry is near 1, Vzz's sign and axis say little.", "The remaining notes are on the crystal's structure and ground state.", "The crystal lies 5 meV per atom above another structure of this formula, one built by analogy with a form of TmAgTe₂, in space group P-42_1m."]}, "run_times": {"this_property": ["Our DFT code, r²SCAN single point with electric field gradients (16 atoms, 96 k-points): 47 s on 4 vCPUs (AMD EPYC).", "Our DFT code, r²SCAN single point (16 atoms, 96 k-points): 75 s on 4 vCPUs (AMD EPYC).", "Together these used 8.1 vCPU-minutes."]}}